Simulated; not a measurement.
{"reaction": "[SiO(OH)₃]⁻ + C₂H₆O₂ ⇌ [SiO(C₂H₅O₂)(OH)₂]⁻ + H₂O", "what": "Exchange of hydroxide, oxide or water for C₂H₆O₂, to give Si(IV) with 1 × ethylene glycol, at a net charge of −1", "ligand": {"name": "ethylene glycol", "as_a_neutral_molecule": "C₂H₆O₂", "SMILES_without_its_movable_protons,_and_with_its_donors_numbered": "[O-:1]CC[O-:2]"}, "about": "An equilibrium in water at 25 °C and infinite dilution, of the sort that decides what wet etches, cleans and polishes dissolve and keep in solution. A complex here has one central atom, and is given in its lowest form found, with whatever number of bound waters that has. Ions and ligands are crossed to fill series, so many of these species would really precipitate, polymerise or react further, or form too slowly to be seen, and none of that is considered.", "series": ["Exchange of hydroxide, oxide or water for C₂H₆O₂, to give M(IV) with 1 × ethylene glycol, at a net charge of −1", "Exchange of hydroxide, oxide or water for L, with a charge of 0, to give Si(IV) with 1 × L, at a net charge of −1", "Exchange of hydroxide, oxide or water for C₂H₆O₂, to give Si(IV) with n × ethylene glycol, at a net charge of −1", "Exchange of hydroxide, oxide or water for C₂H₆O₂, to give Si(IV) with 1 × ethylene glycol, at a net charge of q"], "method": {"solvent": "There are two models of the water, both inside a continuum. The fuller one gives each solute 12 explicit outer waters, beyond any that are bound to its centre. The other has no outer waters. The continuum has no hydrogen bonds, and hydrates small or highly charged ions too weakly, so without outer waters a reaction that neutralises charge is often too favourable by many powers of ten.", "structures": "The learned potential OrbMol-v2, with a cheap continuum and corrections from DFT, searched the number of bound waters, the donors, the protons' places, the shape and the conformation. The lowest forms were then relaxed in B3LYP-D4 by PySCF, in C-PCM water with SMD's radii, with def2-SVP on H to F, def2-TZVP on heavier atoms (less the main groups' f functions), and diffuse functions on N, chalcogens and halogens. They were ranked by their free energy in ωB97M-V, the main method, less 8 kJ/mol for each bound water, which is our estimate of its gain from outer waters. The lowest was given outer waters, as were any close second and any likely form with one or two more bound waters, which may last only among outer ones. The lowest of those was then taken, by that method and the potential's vibrations, or by DFT's own where those were in doubt. It's used in every method. The model with no outer waters uses the form from which that cluster was begun, which needn't be its own lowest. Except under its clusters, a species is described below as it is with no outer waters.", "outer_waters": "The learned potential searched about 250 arrangements of the outer waters on that form, and B3LYP-D4 relaxed the whole of the likeliest cluster in which the solute keeps its protons and ligands. Its vibrations are from one-sided differences of DFT's forces, less the potential's estimate of their anharmonic error. A solute X has the chemical potential of X(H₂O)₁₂, less that of (H₂O)₁₂ at a twelfth of the liquid's concentration. One minimum so stands for the liquid's many arrangements. Bound waters may come off as it relaxes, which leaves more than 12 outer ones, and those further ones are subtracted at water's own chemical potential. The solute's conformation isn't searched again among the waters, so it may keep an inner hydrogen bond that they would really open. A free ligand, or an ion with only water's ligands, usually has the mean of two or three independent searches. Any CCSD(T) value with outer waters is ωB97M-V's, plus what CCSD(T) changes in the reaction without them, in which each proton is for this counted as H₃O⁺ less H₂O. There is none if a species has another form among the waters.", "free_energies": "All methods share the terms for nuclear motion: a rigid rotor with B3LYP-D4's unscaled harmonic vibrations, from differences of its forces, with Grimme's free-rotor entropy for modes under about 100 cm⁻¹. Small imaginary wavenumbers, which waters' nearly free turns often give, count as real. The terms include the spin's multiplicity and the symmetry number, which for a complex and its clusters is that of its donors on the nearest ideal polyhedron, halved if it's chiral and its ligand isn't. A linear complex has the whole molecule's, if that is larger. Other forms, conformers and orbital degeneracy aren't counted. Solutes are at 1 mol/L, and water is the pure liquid.", "energies": "Final energies are single points by PySCF, in the def2-TZVPD basis with density fitting, in SMD's continuum of water at 25 °C, with SMD18's radii for Br and I and at least 2 Å for each metal. Elements past Kr have def2's scalar-relativistic core potentials, and there is no other relativity, no spin–orbit coupling and no counterpoise correction. The second continuum is C-PCM, with 1.2 times the van der Waals radii (1.32 Å for H, and at least 2.4 Å for metals) and no surface tensions. The values in a vacuum are on the same structures. There most ions with two or more negative charges don't bind their last electrons, which only the basis holds in. CCSD(T) is a composite estimate of its basis limit in a vacuum, with ωB97M-V's solvation energy added: Hartree–Fock in quadruple zeta, MP2's correlation extrapolated from triple and quadruple zeta (both by PySCF), and Psi4's DLPNO-CCSD(T) less its local MP2 in triple zeta, with its normal cut-offs, but for a tight one on pairs and looser ones on triples. The bases are jun-cc-pV(n+d)Z for H, B to F and Al to Cl, cc-pwCVnZ for the d block, and aug-cc-pwCVnZ less its highest diffuse shell for the heavier p block, with core potentials from Cu on. The d block's outer cores and the heavier p block's d shells are correlated, and other cores are frozen. On 14 small reactions of ours, the local approximation was 0.014 eV (0.6% of their mean size) from canonical CCSD(T) on average, and at most 0.04 eV (3%), and bound every complex a little too weakly.", "water": "With outer waters, a water molecule's chemical potential is the step from (H₂O)₁₂ to (H₂O)₁₃, by the means of about 16 searches of each. Without them, it's that of one molecule in the continuum, at 55.34 mol/L.", "properties": "Charges, spins and Wiberg's bond orders are of ωB97M-V's orbitals in SMD, in intrinsic atomic orbitals that are built on the free atoms' Hartree–Fock orbitals. The frontier levels are that calculation's too, where the lowest empty one is often a diffuse state, and the dipole is about the centre of mass.", "tests": "Of 464 species that were searched again with twice the starts, 13 came out over 14 kJ/mol lower with outer waters, which is 2.5 powers of ten in a constant, and 13 as much higher. The largest fall was 25 kJ/mol. Of 925 searches of outer waters on ions that had several, 1 ended over 25 kJ/mol above their middle one, or the lower of two. Such a stray is left out, but wouldn't be noticed in a complex with a ligand, which nearly always has only one. In 189 reactions with no outer waters, ωB97M-V/def2-QZVPPD was 2.9 kJ/mol from the main method on average (4.2% of their free energies' mean size). In 189 reactions with no outer waters, ωB97M-V by Psi4 was 0.9 kJ/mol from the main method on average (1.3% of their free energies' mean size).", "runs": "The runs below include those on rival forms, whose warnings needn't apply to the forms that are used."}, "results": [{"model": "with 12 outer waters", "equation": "[SiO(OH)₃]⁻ + C₂H₆O₂ ⇌ [SiO(C₂H₅O₂)(OH)₂]⁻ + H₂O", "known_error": "We found too few measured constants of this sort to check it. As a rough guide, this is the check of our binding constants. Against 553 binding constants that were measured, or follow from measured constants, ωB97M-V's values with 12 outer waters were 2.5 powers of ten off on average (50% of their mean size), with a mean error of +1.8.", "scatter": "Independent searches of one solute's outer waters scatter by about 6 kJ/mol, which here is a standard deviation of about 1.4 in the value.", "log₁₀ K of exchange": {"ωB97M-V": 0.1, "PBE0-D3(BJ)": 0.4, "r²SCAN-D4": -0.1, "CCSD(T)": 0.2}, "agreement": "The 4 methods differ in sign, and span 0.5. They share the structures and the model of the water, whose errors aren't in that spread."}, {"model": "with no outer waters", "equation": "[SiO(OH)₃]⁻ + C₂H₆O₂ ⇌ [SiO(C₂H₅O₂)(OH)₂]⁻ + H₂O", "known_error": "We found too few measured constants of this sort to check it. As a rough guide, this is the check of our binding constants. Against 553 binding constants that were measured, or follow from measured constants, ωB97M-V's values with no outer waters were 9.3 powers of ten off on average (185% of their mean size), with a mean error of +9.3.", "log₁₀ K of exchange": {"ωB97M-V": 0.0, "PBE0-D3(BJ)": 0.4, "r²SCAN-D4": 0.7, "LC-ωPBE-D3(BJ)": 0.2, "CCSD(T)": 0.1}, "agreement": "The 5 methods agree in sign, and span 0.7. They share the structures and the model of the water, whose errors aren't in that spread.", "in_another_continuum": {"ωB97M-V in C-PCM": 1.5}}], "free_energy's_parts_kJ_per_mol": {"ωB97M-V energy in a vacuum": -62.8, "ωB97M-V SMD solvation": 42.3, "B3LYP-D4 nuclear motion, with spin and symmetry": 20.6, "total with no outer waters": 0.1, "ωB97M-V change to the model with outer waters": -0.8, "total with 12 outer waters": -0.7}, "species": [{"species": "[SiO(OH)₃]⁻", "spin": "singlet", "coordination_number": 4, "shape": "tetrahedral", "bonds_to_the_centre": [{"donor": "O", "B3LYP-D4_lengths_Å": [1.571], "ωB97M-V_bond_orders": [1.11]}, {"donor": "OH", "B3LYP-D4_lengths_Å": [1.67, 1.67, 1.68], "ωB97M-V_bond_orders": [0.67, 0.67, 0.66]}], "ωB97M-V_charges_e": {"Si": 1.86, "OH, on average": -0.54, "O": -1.24}, "most_positive_proton": {"on": "O", "ωB97M-V_charge_e": 0.41, "B3LYP-D4_bond_length_Å": 0.968}, "ωB97M-V_levels_eV": {"highest filled": -9.656, "lowest empty": 0.748}, "ωB97M-V_dipole_D": 3.57, "ωB97M-V_SMD_solvation_energy_kJ_per_mol": -329.1, "CCSD_T1_diagnostic": 0.0133, "B3LYP-D4_zero_point_energy_kJ_per_mol": 117.5, "symmetry_number": 3, "searched": {"relaxations by the learned potential": 264, "constitutions ranked by DFT": 7, "forms that DFT began to relax": 6}, "other_forms": [{"form": "[Si(OH)₅]⁻", "spin": "singlet", "shape": "trigonal bipyramidal", "donors": {"OH": 5}, "free_energy_above_it_with_no_outer_waters_kJ_per_mol": {"ωB97M-V": 16.2, "PBE0-D3(BJ)": 18.6, "r²SCAN-D4": 14.7, "LC-ωPBE-D3(BJ)": 17.8}}], "forms_compared_with_outer_waters": {"about": "Each is from its own search, and as DFT left it. Their free energies are by ωB97M-V and the learned potential's vibrations, and are unsure by about 10 kJ/mol. ", "forms": [{"form": "[SiO(OH)₃]⁻", "spin": "singlet", "shape": "tetrahedral", "donors": {"OH": 3, "O": 1}, "free_energy_kJ_per_mol": 0}, {"form": "[Si(OH)₅]⁻", "spin": "singlet", "shape": "trigonal bipyramidal", "donors": {"OH": 5}, "free_energy_kJ_per_mol": 39}]}, "its_clusters_with_outer_waters": [{"hydrogen_bonds_given_to_the_outer_waters": 3, "hydrogen_bonds_taken_from_them": 6, "ωB97M-V_charge_on_them_e": -0.25, "B3LYP-D4_bonds_to_the_centre_Å": {"O": [1.594], "OH": [1.651, 1.658, 1.659]}, "ωB97M-V_chemical_potential_less_that_with_no_outer_waters_kJ_per_mol": -25.1}, {"hydrogen_bonds_given_to_the_outer_waters": 3, "hydrogen_bonds_taken_from_them": 6, "ωB97M-V_charge_on_them_e": -0.25, "B3LYP-D4_bonds_to_the_centre_Å": {"O": [1.597], "OH": [1.651, 1.655, 1.659]}, "ωB97M-V_chemical_potential_less_that_with_no_outer_waters_kJ_per_mol": -25.3}]}, {"species": "C₂H₆O₂", "spin": "singlet", "the_ligands'_movable_protons_are_on": {"alcohol O": 2}, "most_positive_proton": {"on": "O", "ωB97M-V_charge_e": 0.4, "B3LYP-D4_bond_length_Å": 0.97}, "ωB97M-V_most_negative_donor's_charge_e": -0.66, "ωB97M-V_levels_eV": {"highest filled": -10.149, "lowest empty": 1.141}, "ωB97M-V_dipole_D": 3.26, "ωB97M-V_SMD_solvation_energy_kJ_per_mol": -40.4, "CCSD_T1_diagnostic": 0.0103, "B3LYP-D4_zero_point_energy_kJ_per_mol": 222.2, "symmetry_number": 1, "searched": {"relaxations by the learned potential": 132, "constitutions ranked by DFT": 1, "forms that DFT began to relax": 4}, "its_clusters_with_outer_waters": [{"hydrogen_bonds_given_to_the_outer_waters": 2, "hydrogen_bonds_taken_from_them": 3, "ωB97M-V_charge_on_them_e": -0.06, "ωB97M-V_chemical_potential_less_that_with_no_outer_waters_kJ_per_mol": 10.6}, {"hydrogen_bonds_given_to_the_outer_waters": 2, "hydrogen_bonds_taken_from_them": 3, "ωB97M-V_charge_on_them_e": -0.03, "ωB97M-V_chemical_potential_less_that_with_no_outer_waters_kJ_per_mol": 19.2}, {"hydrogen_bonds_given_to_the_outer_waters": 2, "hydrogen_bonds_taken_from_them": 3, "ωB97M-V_charge_on_them_e": -0.04, "ωB97M-V_chemical_potential_less_that_with_no_outer_waters_kJ_per_mol": 11.1}]}, {"species": "[SiO(C₂H₅O₂)(OH)₂]⁻", "spin": "singlet", "coordination_number": 4, "shape": "tetrahedral", "bonds_to_the_centre": [{"donor": "alcohol O of C₂H₅O₂", "B3LYP-D4_lengths_Å": [1.666], "ωB97M-V_bond_orders": [0.66]}, {"donor": "O", "B3LYP-D4_lengths_Å": [1.576], "ωB97M-V_bond_orders": [1.03]}, {"donor": "OH", "B3LYP-D4_lengths_Å": [1.663, 1.664], "ωB97M-V_bond_orders": [0.69, 0.68]}], "ωB97M-V_charges_e": {"Si": 1.86, "C₂H₅O₂": -0.65, "O": -1.17, "OH, on average": -0.53}, "the_ligands'_movable_protons_are_on": {"alcohol O": 1}, "most_positive_proton": {"on": "O", "ωB97M-V_charge_e": 0.412, "B3LYP-D4_bond_length_Å": 0.968}, "ωB97M-V_levels_eV": {"highest filled": -9.417, "lowest empty": 0.852}, "ωB97M-V_dipole_D": 8.1, "ωB97M-V_SMD_solvation_energy_kJ_per_mol": -296.5, "CCSD_T1_diagnostic": 0.0125, "B3LYP-D4_zero_point_energy_kJ_per_mol": 282.2, "symmetry_number": 1, "searched": {"relaxations by the learned potential": 176, "constitutions ranked by DFT": 15, "forms that DFT began to relax": 9}, "other_forms": [{"form": "[Si(C₂H₄O₂)(OH)₃]⁻", "spin": "singlet", "shape": "trigonal bipyramidal", "donors": {"alcohol O of C₂H₄O₂": 2, "OH": 3}, "free_energy_above_it_with_no_outer_waters_kJ_per_mol": {"ωB97M-V": -1.7, "PBE0-D3(BJ)": 3.3, "r²SCAN-D4": 2.7, "LC-ωPBE-D3(BJ)": -2.1}}, {"form": "[Si(C₂H₅O₂)(OH)₄]⁻", "spin": "singlet", "shape": "trigonal bipyramidal", "donors": {"alcohol O of C₂H₅O₂": 1, "OH": 4}, "the_ligands'_movable_protons_are_on": {"alcohol O": 1}, "free_energy_above_it_with_no_outer_waters_kJ_per_mol": {"ωB97M-V": 21.8, "PBE0-D3(BJ)": 25.9, "r²SCAN-D4": 22.6, "LC-ωPBE-D3(BJ)": 24.8}}], "B3LYP-D4_harmonic_wavenumbers_cm⁻¹": "42 85 171 197 232 249 290 309 358 370 392 437 531 676 786 798 846 875 880 892 921 1042 1088 1102 1118 1253 1298 1378 1397 1449 1460 1508 2960 2999 3013 3076 3083 3811 3817", "B3LYP-D4_atoms_Å": "Si 0.000 0.000 0.000; O -0.138 -1.436 -3.045; C -0.977 -2.325 -2.320; C -0.538 -2.561 -0.881; O -0.808 -1.457 -0.016; H -2.024 -1.964 -2.316; H -0.964 -3.294 -2.845; H -1.096 -3.426 -0.487; H 0.538 -2.816 -0.857; O 0.203 0.612 -1.438; O -0.874 0.908 1.086; O 1.463 -0.219 0.762; H -1.768 1.159 0.814; H 1.441 -0.612 1.646; H -0.015 -0.598 -2.500", "forms_compared_with_outer_waters": {"about": "Each is from its own search, and as DFT left it. Their free energies are by ωB97M-V and the learned potential's vibrations, and are unsure by about 10 kJ/mol. ", "forms": [{"form": "[SiO(C₂H₅O₂)(OH)₂]⁻", "spin": "singlet", "shape": "tetrahedral", "donors": {"alcohol O of C₂H₅O₂": 1, "O": 1, "OH": 2}, "the_ligands'_movable_protons_are_on": {"alcohol O": 1}, "free_energy_kJ_per_mol": 0}, {"form": "[Si(C₂H₄O₂)(OH)₃]⁻", "spin": "singlet", "shape": "trigonal bipyramidal", "donors": {"alcohol O of C₂H₄O₂": 2, "OH": 3}, "free_energy_kJ_per_mol": 12}]}, "its_clusters_with_outer_waters": [{"hydrogen_bonds_given_to_the_outer_waters": 2, "hydrogen_bonds_taken_from_them": 7, "ωB97M-V_charge_on_them_e": -0.34, "B3LYP-D4_bonds_to_the_centre_Å": {"alcohol O of C₂H₅O₂": [1.672], "O": [1.589], "OH": [1.646, 1.649]}, "ωB97M-V_chemical_potential_less_that_with_no_outer_waters_kJ_per_mol": -21.4}], "the_first_cluster's_B3LYP-D4_atoms_Å": "Si 0.000 0.000 0.000; O -0.401 -0.914 -3.251; C -1.137 -1.969 -2.623; C -0.577 -2.386 -1.274; O -0.843 -1.424 -0.244; H -2.194 -1.672 -2.501; H -1.102 -2.836 -3.300; H -1.066 -3.324 -0.972; H 0.507 -2.576 -1.348; O 0.172 0.788 -1.369; O -0.870 0.781 1.162; O 1.468 -0.354 0.655; H -1.756 1.124 0.865; H 1.486 -0.865 1.509; H -0.192 -0.200 -2.565; O -1.924 2.248 -2.205; H -2.176 1.779 -3.030; H -1.117 1.750 -1.896; O 3.414 -1.104 -1.197; H 2.752 -0.848 -0.516; H 3.761 -0.249 -1.551; O 3.623 0.106 -4.913; H 3.011 0.643 -5.439; H 3.059 -0.599 -4.504; O -2.390 -2.570 1.695; H -3.321 -2.384 1.501; H -1.884 -2.133 0.968; O 2.184 -1.795 -3.551; H 2.580 -1.593 -2.664; H 1.256 -1.459 -3.492; O 2.000 2.660 -1.659; H 1.651 3.276 -2.320; H 1.290 1.955 -1.553; O 4.230 1.251 -2.423; H 4.050 0.936 -3.338; H 3.445 1.805 -2.189; O -3.194 1.719 0.136; H -2.861 1.912 -0.781; H -3.846 1.011 0.027; O 1.763 -4.524 -3.538; H 1.940 -3.552 -3.570; H 2.145 -4.870 -4.358; O -1.175 -0.785 3.454; H -1.697 -1.482 2.993; H -1.086 -0.101 2.753; O -2.292 0.641 -4.514; H -1.935 1.058 -5.312; H -1.568 0.054 -4.186; O 1.385 -1.660 3.016; H 1.369 -2.622 2.900; H 0.458 -1.415 3.273"}], "run_times": ["a search by a learned potential (OrbMol-v2, with a cheap continuum), with single points by B3LYP-D4 in C-PCM water in PySCF, 3 runs (3 to 11 atoms): 18 to 79 s each on 8 vCPUs (AMD EPYC).", "relaxation of the likeliest forms by B3LYP-D4 in C-PCM water, in PySCF, 3 runs (3 to 11 atoms): 17 to 200 s each on 4 vCPUs (AMD EPYC).", "a search by a learned potential (OrbMol-v2, with a cheap continuum), with single points and forces by B3LYP-D4 in C-PCM water in PySCF, 2 runs (14 to 21 atoms): 115 to 325 s each on 8 vCPUs (AMD EPYC, Intel Xeon).", "vibrations by B3LYP-D4 in C-PCM water, in PySCF, 4 runs (3 to 11 atoms): 5 to 208 s each on 4 vCPUs (AMD EPYC).", "def2-TZVPD single points in PySCF, in four functionals in SMD water, and in ωB97M-V also in C-PCM and a vacuum, 11 runs (3 to 18 atoms): 11 to 376 s each on 4 vCPUs (AMD EPYC, Intel Xeon).", "a search for forms with more bound waters by a learned potential (OrbMol-v2, with a cheap continuum), with single points by B3LYP-D4 in C-PCM water in PySCF, 2 runs (14 to 18 atoms): 29 to 38 s each on 8 vCPUs (AMD EPYC, Intel Xeon).", "a search of outer waters by a learned potential (OrbMol-v2, with a cheap continuum), 9 runs (44 to 51 atoms): 451 to 1,095 s each on 32 vCPUs (AMD EPYC, Intel Xeon).", "relaxation with outer waters by B3LYP-D4 in C-PCM water, in PySCF, 9 runs (44 to 51 atoms): 384 to 1,064 s each on 16 vCPUs (AMD EPYC, Intel Xeon).", "def2-TZVPD single points in PySCF, in three functionals in SMD water, 9 runs (44 to 51 atoms): 429 to 1,238 s each on 16 vCPUs (AMD EPYC, Intel Xeon).", "vibrations with outer waters by B3LYP-D4 in C-PCM water, in PySCF, 7 runs (44 to 51 atoms): 1,142 to 2,185 s each on 32 vCPUs (AMD EPYC, Intel Xeon).", "relaxation of the likeliest forms by B3LYP-D4 in C-PCM water, in PySCF (18 atoms): 421 s on 8 vCPUs (Intel Xeon).", "vibrations by B3LYP-D4 in C-PCM water, in PySCF, 3 runs (15 to 18 atoms): 147 to 392 s each on 16 vCPUs (Intel Xeon)."]}